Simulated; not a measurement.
{"formula": "Hf4FeBi2", "space_group": "I4/mcm", "property": "magnetic ground state among collinear orders", "method": {"name": "r²SCAN", "program": "dft", "known_error": "On metals of V to Ni other than oxides and halides in our tests, it told rightly whether a magnet has a net moment or is an antiferromagnet in 82 of 96, made strong magnets' net moments 14% too large on average, and gave moments to 13 of 22 that have no magnetic order. Its competing phases and elements may have used any of our builds. Put on one zero, their energies agreed within 0.13 meV per atom in nine of ten, but about one magnetic run in fifty ended in another state."}, "notes": ["The moments are spins alone, and a site's is that within a sphere whose radius is about 0.4 of its atom's shortest bond.", "The values with spin–orbit coupling rest on a further run, with no atom moved and the spins started along c. All the others leave it out.", "Moments that are too large can reverse the polarisation's sign, as they do in iron.", "In our tests r²SCAN made most magnetic metals' net moments too large, a few by over half. A weak moment can be several times too large, and even a large one may not be real."], "caution": "Some of these results are doubtful; see the notes after them.", "structure": {"cell": {"a": 11.027, "c": 5.201}, "sites": [["Hf", "16k", 0.0815, 0.1959, 0], ["Fe", "4a", 0, 0, 0.25], ["Bi", "8h", 0.1396, 0.6396, 0]], "relaxed_in": "r²SCAN", "starting_structure": "a calculated one, made by putting other elements into a structure from the Materials Project or the Crystallography Open Database and relaxing it with the learned potential PET-OMat"}, "values": {"magnetic_order": "ferromagnetic", "kind_of_order_is_decided_in_this_method": true, "net_moment_μB_per_formula_unit": 1.41, "magnetisation_T": 0.1, "site_moments_μB": {"Fe": 1.67}, "spin_polarisation_at_fermi_level_percent": -11, "with_spin_orbit": {"sizes_of_spin_moments_μB": {"Fe": 1.66}, "net_spin_moment_μB_per_formula_unit": 1.54}, "without_it_on_the_same_k_points": {"sizes_of_spin_moments_μB": {"Fe": 1.67}, "net_spin_moment_μB_per_formula_unit": 1.53}, "list_of_orders": [{"order": "parallel spins", "energy_meV_per_magnetic_atom": 0}, {"order": "spins opposed in none of the Fe–Fe pairs at 2.60 Å and half at 7.80 Å", "energy_meV_per_magnetic_atom": 8.8}, {"order": "spins opposed in none of the Fe–Fe pairs at 2.60 Å and 3/4 at 7.80 Å", "energy_meV_per_magnetic_atom": 11.4}, {"order": "spins opposed in none of the Fe–Fe pairs at 2.60 Å and all at 7.80 Å", "energy_meV_per_magnetic_atom": 14.7}, {"order": "spins opposed in all of the Fe–Fe pairs at 2.60 Å and half at 7.80 Å (1.2 μB on Fe)", "energy_meV_per_magnetic_atom": 123}]}, "ground_state": {"method": "r²SCAN", "program": "dft", "energy_above_hull_meV_per_atom": 0}, "notes_on_the_results": {"notes": ["By their coarse meshes of k-points, the list's energies can be several meV off.", "The polarisation is averaged over about 0.1 eV, and is negative since it favours the minority spin.", "This is the lowest state found from 14 collinear starts. The list's distances and energies, per Fe, are from rougher runs with fewer k-points, on the structure relaxed from parallel spins. With the two compared states relaxed and with the full k-points, the best other state lies 7.7 meV per Fe higher. The list leaves out further states, from +71 up."]}}